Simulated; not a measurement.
{"subject": "A step of wet etching: the Si–N bond of Si(NHSiH₃)₃–NH₂, attacked in water by H₂PO₄⁻, with 3 further water molecules", "context": "The cluster is a free molecule that stands for one site of silicon nitride, with no lattice to hold it. The etchant is met in hot phosphoric acid. Clusters and etchants are crossed systematically, so this needn't be a workable etch, and one step's rate isn't a film's etch rate.", "cluster_smiles": "[SiH3]N[Si:1](N[SiH3])(N[SiH3])[NH2:2]", "etchant_smiles": "[O-:3]P(O)(O)=O", "numbered_atoms": "1 is the centre, 2 leaves it, and 3 or an atom like it attacks. Protons on N, O, S and halogens are free to move, so the names are of the starting forms.", "total_charge": -1, "method": {"search": "A learned potential (OrbMol-v2), with a correction for the solvent that we fitted to DFT, searched at random for the complexes, intermediates and saddles, with protons passing directly or by way of the other molecules. It kept only paths on which the named etchant breaks the named bond, though a water may bind the centre too, and which leave the cluster's other bonds whole. So an attack by another of the molecules, on another bond or on a capping group may be faster. Most of that search ran on a quicker network that we taught to copy the potential, which then refined the lowest. All structures are closed shells, so no path by way of radicals, or of the solid's own electrons and holes, was searched.", "structures_and_vibrations": "B3LYP-D4 in PySCF, in a C-PCM continuum of water with SMD's radii (but at least 2 Å for metals), then converged the lowest candidates, followed each saddle downhill to both its ends by relaxations in short steps, and gave the vibrations, by differences of its forces. Its basis is def2-SVP on H to F, and def2-TZVP on heavier atoms without the main groups' f functions, with diffuse functions on N, chalcogens and halogens. Every structure, vibration and energy here is from DFT or beyond. ", "energies": "Final energies are single points by PySCF, in the def2-TZVPD basis with density fitting, in SMD's continuum of water at 25 °C, with SMD18's radii for Br and I and at least 2 Å for each metal. Elements past Kr have def2's scalar-relativistic core potentials, and there is no other relativity, no spin–orbit coupling and no counterpoise correction. The second continuum is C-PCM, with 1.2 times the van der Waals radii (1.32 Å for H, and at least 2.4 Å for metals) and no surface tensions. The values in a vacuum are on the same structures. There most ions with two or more negative charges don't bind their last electrons, which only the basis holds in. CCSD(T) is a composite estimate of its basis limit in a vacuum, with ωB97M-V's solvation energy added: Hartree–Fock in quadruple zeta, MP2's correlation extrapolated from triple and quadruple zeta (both by PySCF), and Psi4's DLPNO-CCSD(T) less its local MP2 in triple zeta, with its normal cut-offs, but for a tight one on pairs and looser ones on triples. The bases are jun-cc-pV(n+d)Z for H, B to F and Al to Cl, cc-pwCVnZ for the d block, and aug-cc-pwCVnZ less its highest diffuse shell for the heavier p block, with core potentials from Cu on. The d block's outer cores and the heavier p block's d shells are correlated, and other cores are frozen. On 14 small reactions of ours, the local approximation was 0.014 eV (0.6% of their mean size) from canonical CCSD(T) on average, and at most 0.04 eV (3%), and bound every complex a little too weakly.", "charges_and_bond_orders": "Charges, Wiberg's bond orders (both in intrinsic atomic orbitals) and frontier levels are ωB97M-V's in SMD. Atoms are numbered by their lines in that point's own structure, and angles are in degrees.", "free_energies": "A free energy adds to each method's energy the zero-point and thermal terms of a rigid rotor and harmonic oscillator, with Grimme's free-rotor entropy for soft modes, at 1 mol/L. Each state is the lowest arrangement that was found for it, with no symmetry number or entropy of conformers, so values are for one bond. Changes of conformer and of hydrogen bonds, the moves of protons away from an intermediate's centre or within the reactants' and products' complexes, and a metal's uptake of water are all taken to be fast.", "barriers_and_rates": "The barrier is the largest rise in free energy along the path, from the separate reactants, their complex, or any intermediate that is reached before that rise's top. B3LYP-D4, with estimated thermal terms, judges which minima off the path are so reached. But where such a minimum seemed deep enough to raise the barrier, and its way in lay within about 30 kJ/mol of that top, ωB97M-V at 25 °C settles it for all methods. Every method's barrier is along the path that is lowest by ωB97M-V, which needn't be its own lowest. Rates are Eyring's, with no tunnelling or recrossing. The continuum is that of pure water at 25 °C at every temperature, which is a rough stand-in for a hot or concentrated bath, and its own entropy is counted in the energy. Bringing molecules together costs a gas's entropy here, so a barrier from the separate reactants probably grows too fast with temperature, by roughly 15 kJ/mol in 100 K, and these rates give no reliable activation energy."}, "known_errors": "These calculations missed their check against measurements, in every method. On 31 measured rates of molecules in water, ωB97M-V's barriers are 13 kJ/mol (17%) off on average, which is over a hundredfold in rate. It orders 49 of 53 clearly different pairs of molecules' rates rightly, but its differences are about as far off as the measured ones are large. Against 19 etch rates of Si, Ge and their compounds, each taken as one site's barrier, it's 27 kJ/mol (30%) off, and orders only 16 of 21 clear pairs rightly, so it doesn't predict selectivities. Its 22 activation energies are 30 kJ/mol (51%) too low on average. No molecule tested an oxidation, fluoride's attack on Si, or any bond of Si or Ge but Si–O, and nothing tested HfO₂, ZrO₂, a low-k film or any III–V compound but AlN. For Si–N bonds, ωB97M-V's barriers are 38 kJ/mol (40%) too low on average against six etch rates of silicon nitride, and they wrongly make it faster than silica in dilute HF. In our own tests, three new searches in place of the one, with an earlier and less thorough way of following them up, moved 102 barriers by 4 kJ/mol (6%) on average, 13 of them by over 10, and by at most 26. Converging and vibrating the structures again in a triple-zeta basis on every atom moved 21 smaller cases' barriers by 1.2 kJ/mol (1.4%) on average, and by at most 4. The forces leave out the grid's response. Adding it, on a finer grid, moved 34 structures' free energies by 0.3 kJ/mol on average (0.4% of a typical barrier), and by at most 3.", "separate_reactants": {"about": "The zero of every level is the cluster alone at 1 mol/L, and the etchant together with its waters at 1 mol/L, each in the continuum.", "cluster": {"centre": "Si2", "centre's_charge": 1.76, "centre's_neighbours": [{"atoms": "Si2–N1", "group": "NH₂, which leaves", "length_ang": 1.716, "bond_order": 0.82, "charge": -1.05, "hydrogen_bonds_accepted": 0}, {"atoms": "Si2–N3", "group": "NH(Si)", "length_ang": 1.729, "bond_order": 0.73, "charge": -1.2, "hydrogen_bonds_accepted": 0, "angle_from_the_leaving_atom": 116}, {"atoms": "Si2–N5", "group": "NH(Si)", "length_ang": 1.72, "bond_order": 0.76, "charge": -1.19, "hydrogen_bonds_accepted": 0, "angle_from_the_leaving_atom": 109}, {"atoms": "Si2–N7", "group": "NH(Si)", "length_ang": 1.724, "bond_order": 0.75, "charge": -1.2, "hydrogen_bonds_accepted": 0, "angle_from_the_leaving_atom": 110}], "highest_filled_eV": -9.426, "lowest_empty_eV": 0.859}, "etchant_with_its_waters": {"molecules": "H₂PO₄⁻ + 3 H₂O", "highest_filled_eV": -10.132}}, "mechanism": "associative: the centre takes a new group, and the bond breaks afterwards", "lowest_path_found": [{"point": "the reactants' complex", "molecules": "Si₄H₁₅N₄⁺ + HPO₄²⁻ + 3 H₂O", "free_energy_at_25_C_kJ_per_mol": {"ωB97M-V": 17.0, "PBE0-D3(BJ)": 6.4, "r²SCAN-D4": 7.3, "LC-ωPBE-D3(BJ)": 11.4, "ωB97M-V in C-PCM": 25.8}, "energy_without_thermal_terms_by_ωB97M-V_kJ_per_mol": -49.4, "centre": "Si3", "centre's_charge": 1.76, "centre's_neighbours": [{"atoms": "Si3–N8", "group": "NH₃, which leaves", "length_ang": 1.825, "bond_order": 0.58, "charge": -0.81, "hydrogen_bonds_accepted": 0}, {"atoms": "Si3–N2", "group": "NH(Si)", "length_ang": 1.698, "bond_order": 0.82, "charge": -1.2, "hydrogen_bonds_accepted": 0, "angle_from_the_leaving_atom": 106}, {"atoms": "Si3–N4", "group": "NH(Si)", "length_ang": 1.7, "bond_order": 0.82, "charge": -1.2, "hydrogen_bonds_accepted": 0, "angle_from_the_leaving_atom": 102}, {"atoms": "Si3–N6", "group": "NH(Si)", "length_ang": 1.703, "bond_order": 0.82, "charge": -1.18, "hydrogen_bonds_accepted": 0, "angle_from_the_leaving_atom": 110}]}, {"point": "saddle 1", "what": "Between the two ends of its descents, Si3–O11 forms.", "unstable_mode_per_cm": "76i", "that_mode_mostly_changes": ["Si3–O11"], "free_energy_at_25_C_kJ_per_mol": {"ωB97M-V": 36.9, "PBE0-D3(BJ)": 37.8, "r²SCAN-D4": 33.7, "LC-ωPBE-D3(BJ)": 34.7, "ωB97M-V in C-PCM": 43.6}, "energy_without_thermal_terms_by_ωB97M-V_kJ_per_mol": -39.1, "centre": "Si3", "centre's_charge": 1.72, "centre's_neighbours": [{"atoms": "Si3–N8", "group": "NH₃, which leaves", "length_ang": 1.856, "bond_order": 0.55, "charge": -0.78, "hydrogen_bonds_accepted": 0}, {"atoms": "Si3–N2", "group": "NH(Si)", "length_ang": 1.762, "bond_order": 0.71, "charge": -1.19, "hydrogen_bonds_accepted": 0, "angle_from_the_leaving_atom": 96}, {"atoms": "Si3–N4", "group": "NH(Si)", "length_ang": 1.713, "bond_order": 0.81, "charge": -1.16, "hydrogen_bonds_accepted": 0, "angle_from_the_leaving_atom": 115}, {"atoms": "Si3–N6", "group": "NH(Si)", "length_ang": 1.709, "bond_order": 0.81, "charge": -1.18, "hydrogen_bonds_accepted": 0, "angle_from_the_leaving_atom": 113}, {"atoms": "Si3–O11", "group": "O(P)", "length_ang": 2.286, "bond_order": 0.21, "charge": -1.01, "hydrogen_bonds_accepted": 1, "angle_from_the_leaving_atom": 78}]}, {"point": "intermediate 1", "what": "an adduct", "molecules": "Si₄H₁₆PN₄O₄⁻ + 3 H₂O", "free_energy_at_25_C_kJ_per_mol": {"ωB97M-V": -10.2, "PBE0-D3(BJ)": -8.5, "r²SCAN-D4": -13.2, "LC-ωPBE-D3(BJ)": -15.4, "ωB97M-V in C-PCM": 2.7}, "energy_without_thermal_terms_by_ωB97M-V_kJ_per_mol": -88.6, "centre": "Si3", "centre's_charge": 1.7, "centre's_neighbours": [{"atoms": "Si3–N8", "group": "NH₃, which leaves", "length_ang": 2.09, "bond_order": 0.37, "charge": -0.77, "hydrogen_bonds_accepted": 0}, {"atoms": "Si3–N2", "group": "NH(Si)", "length_ang": 1.738, "bond_order": 0.76, "charge": -1.17, "hydrogen_bonds_accepted": 0, "angle_from_the_leaving_atom": 87}, {"atoms": "Si3–N4", "group": "NH(Si)", "length_ang": 1.729, "bond_order": 0.77, "charge": -1.18, "hydrogen_bonds_accepted": 0, "angle_from_the_leaving_atom": 89}, {"atoms": "Si3–N6", "group": "NH(Si)", "length_ang": 1.763, "bond_order": 0.7, "charge": -1.16, "hydrogen_bonds_accepted": 1, "angle_from_the_leaving_atom": 87}, {"atoms": "Si3–O11", "group": "O(P)", "length_ang": 1.782, "bond_order": 0.51, "charge": -0.98, "hydrogen_bonds_accepted": 0, "angle_from_the_leaving_atom": 175}]}, {"point": "saddle 2", "what": "Between the two ends of its descents, Si3–N8 breaks.", "unstable_mode_per_cm": "70i", "that_mode_mostly_changes": ["Si3–N8"], "free_energy_at_25_C_kJ_per_mol": {"ωB97M-V": -8.2, "PBE0-D3(BJ)": -3.1, "r²SCAN-D4": -8.8, "LC-ωPBE-D3(BJ)": -8.7, "ωB97M-V in C-PCM": -1.1}, "energy_without_thermal_terms_by_ωB97M-V_kJ_per_mol": -75.9, "centre": "Si3", "centre's_charge": 1.75, "centre's_neighbours": [{"atoms": "Si3–N8", "group": "NH₃, which leaves", "length_ang": 2.677, "bond_order": 0.14, "charge": -0.83, "hydrogen_bonds_accepted": 0}, {"atoms": "Si3–N2", "group": "NH(Si)", "length_ang": 1.719, "bond_order": 0.78, "charge": -1.18, "hydrogen_bonds_accepted": 0, "angle_from_the_leaving_atom": 79}, {"atoms": "Si3–N4", "group": "NH(Si)", "length_ang": 1.711, "bond_order": 0.79, "charge": -1.18, "hydrogen_bonds_accepted": 0, "angle_from_the_leaving_atom": 84}, {"atoms": "Si3–N6", "group": "NH(Si)", "length_ang": 1.739, "bond_order": 0.73, "charge": -1.17, "hydrogen_bonds_accepted": 1, "angle_from_the_leaving_atom": 79}, {"atoms": "Si3–O11", "group": "O(P)", "length_ang": 1.698, "bond_order": 0.61, "charge": -0.97, "hydrogen_bonds_accepted": 0, "angle_from_the_leaving_atom": 173}]}, {"point": "the products' complex", "molecules": "Si₄H₁₂PN₃O₄²⁻ + NH₄⁺ + 3 H₂O", "free_energy_at_25_C_kJ_per_mol": {"ωB97M-V": -52.8, "PBE0-D3(BJ)": -58.4, "r²SCAN-D4": -62.9, "LC-ωPBE-D3(BJ)": -58.7, "ωB97M-V in C-PCM": -43.9}, "energy_without_thermal_terms_by_ωB97M-V_kJ_per_mol": -117.5, "centre": "Si3", "centre's_charge": 1.79, "centre's_neighbours": [{"atoms": "Si3–N8", "group": "NH₄, which leaves", "length_ang": 4.543, "bond_order": 0, "charge": -0.62, "hydrogen_bonds_accepted": 0}, {"atoms": "Si3–N2", "group": "NH(Si)", "length_ang": 1.711, "bond_order": 0.77, "charge": -1.2, "hydrogen_bonds_accepted": 0}, {"atoms": "Si3–N4", "group": "NH(Si)", "length_ang": 1.714, "bond_order": 0.76, "charge": -1.2, "hydrogen_bonds_accepted": 0}, {"atoms": "Si3–N6", "group": "NH(Si)", "length_ang": 1.716, "bond_order": 0.76, "charge": -1.19, "hydrogen_bonds_accepted": 0}, {"atoms": "Si3–O9", "group": "O(P)", "length_ang": 1.645, "bond_order": 0.72, "charge": -0.99, "hydrogen_bonds_accepted": 0}]}], "barrier": {"at_25_C_kJ_per_mol": {"ωB97M-V": 36.9, "PBE0-D3(BJ)": 37.8, "r²SCAN-D4": 33.7, "LC-ωPBE-D3(BJ)": 34.7, "ωB97M-V in C-PCM": 43.6}, "range_over_the_methods_kJ_per_mol": 9.9, "that_range_as_percent_of_ωB97M-V's_barrier": 27, "by_ωB97M-V_it_runs": "from the separate reactants to saddle 1", "its_parts_by_ωB97M-V_kJ_per_mol": {"energy_in_a_vacuum": -109.5, "the_continuum": 70.4, "zero_point_energy": 17.7, "thermal_enthalpy": -1.9, "minus_T_times_entropy": 60.2}, "the_same_rise_by_the_structures'_B3LYP-D4_kJ_per_mol": 42.1}, "rates": [{"celsius": 25, "barrier_by_ωB97M-V_kJ_per_mol": 36.9, "log10_of_the_rate_per_second_with_1_mol_per_L_of_etchant": {"ωB97M-V": 6.3, "PBE0-D3(BJ)": 6.2, "r²SCAN-D4": 6.9, "LC-ωPBE-D3(BJ)": 6.7, "ωB97M-V in C-PCM": 5.1}, "log10_of_the_dilute_rate_constant_from_the_separate_reactants_by_ωB97M-V_L_per_mol_s": 6.3}, {"celsius": 80, "barrier_by_ωB97M-V_kJ_per_mol": 48.4, "log10_of_the_rate_per_second_with_1_mol_per_L_of_etchant": {"ωB97M-V": 5.7, "PBE0-D3(BJ)": 5.6, "r²SCAN-D4": 6.2, "LC-ωPBE-D3(BJ)": 6.0, "ωB97M-V in C-PCM": 4.7}}, {"celsius": 160, "barrier_by_ωB97M-V_kJ_per_mol": 65.3, "log10_of_the_rate_per_second_with_1_mol_per_L_of_etchant": {"ωB97M-V": 5.1, "PBE0-D3(BJ)": 5.0, "r²SCAN-D4": 5.5, "LC-ωPBE-D3(BJ)": 5.3, "ωB97M-V in C-PCM": 4.3}}], "net_reaction": {"about": "That bond's reaction with the neutral reagent, between separate molecules in the continuum with no explicit water, each at 1 mol/L but for water, which is pure. Against eight measured equilibria, ωB97M-V's net reactions are 28 kJ/mol (109%) too favourable for the four in which HF replaces a borate's OH, and 6 (47%) off on average for the rest.", "smiles": "N[Si](N[SiH3])(N[SiH3])N[SiH3] + O=P(O)(O)O >> N + O=P(O)(O)O[Si](N[SiH3])(N[SiH3])N[SiH3]", "free_energy_at_25_C_kJ_per_mol": {"ωB97M-V": -46.8, "PBE0-D3(BJ)": -50.1, "r²SCAN-D4": -50.5, "LC-ωPBE-D3(BJ)": -50.6, "CCSD(T)": -49.1, "ωB97M-V in C-PCM": -48.3}, "energy_without_thermal_terms_by_ωB97M-V_kJ_per_mol": -61.5}, "other_saddles_or_held_points": {"about": "These are the structures' own B3LYP-D4 energies, with no thermal terms, above the reactants' complex. None is on the paths above.", "list": [{"between": ["intermediate 1", "an adduct"], "is_a_saddle": true, "energy_kJ_per_mol": 5.5, "changing_bonds_ang": ["N–H 1.26", "O–H 1.25"]}, {"between": ["the products' complex", "an adduct"], "is_a_saddle": true, "energy_kJ_per_mol": 10.7, "changing_bonds_ang": ["Si–N 2.69"]}]}, "starts_in_the_search": 9756, "series": ["Si–NH₂, with NH₂ or NHSiH₃ on the centre, in which what changes is the number of NHSiH₃ groups on the centre", "Si(NHSiH₃)₃–NH₂ with each etchant"], "structures_ang": {"the separate cluster": ["N -1.683 1.967 0.838", "Si -0.598 0.756 0.290", "N 0.693 1.296 -0.725", "Si 1.184 0.576 -2.216", "N 0.126 0.011 1.661", "Si 1.791 -0.418 1.836", "N -1.451 -0.433 -0.621", "Si -1.485 -2.130 -0.303", "H -1.323 2.717 1.427", "H -2.371 2.342 0.186", "H 1.184 2.150 -0.459", "H 2.419 1.266 -2.667", "H 1.474 -0.873 -2.068", "H 0.166 0.707 -3.294", "H -0.473 -0.176 2.466", "H 2.691 0.764 1.925", "H 2.274 -1.250 0.705", "H 1.926 -1.196 3.094", "H -2.026 -0.116 -1.403", "H -2.265 -2.776 -1.390", "H -2.129 -2.464 0.996", "H -0.123 -2.722 -0.276"], "the reactants' complex": ["Si 2.583 -2.367 1.654", "N 1.521 -1.062 1.261", "Si 1.166 -0.364 -0.246", "N -0.393 -0.592 -0.885", "Si -1.189 -2.097 -1.173", "N 2.344 -0.816 -1.390", "Si 2.103 -0.990 -3.101", "N 1.215 1.442 0.015", "O -0.911 2.164 1.525", "P -2.220 2.177 0.734", "O -2.029 1.790 -0.733", "O -2.628 3.768 0.758", "O -3.349 1.410 1.404", "O -0.452 0.049 3.183", "O -0.042 2.754 -2.211", "O -2.942 -1.019 2.425", "H 3.917 -2.155 1.037", "H 2.723 -2.418 3.130", "H 2.088 -3.691 1.188", "H 0.889 -0.760 2.022", "H -1.008 0.244 -0.900", "H -2.287 -2.347 -0.200", "H -0.186 -3.181 -1.038", "H -1.788 -2.145 -2.531", "H 3.312 -0.892 -1.076", "H 1.571 0.249 -3.722", "H 1.151 -2.087 -3.408", "H 3.421 -1.308 -3.700", "H 0.443 1.759 0.678", "H 1.029 1.968 -0.864", "H 2.113 1.761 0.392", "H -3.461 3.944 0.292", "H -1.267 -0.472 3.013", "H -0.601 0.858 2.630", "H -0.039 3.721 -2.171", "H -0.840 2.472 -1.677", "H -2.847 -1.634 1.683", "H -3.111 -0.129 2.001"], "saddle 1": ["Si -0.262 0.855 -4.150", "N -0.269 -0.204 -2.792", "Si -0.129 0.198 -1.082", "N -1.160 1.559 -0.949", "Si -1.261 2.762 0.293", "N 1.569 0.289 -0.906", "Si 2.714 -0.272 -2.065", "N -0.836 -1.391 -0.435", "O 0.973 -0.955 2.874", "P 0.901 0.456 2.296", "O -0.152 0.566 1.175", "O 0.309 1.325 3.548", "O 2.232 1.038 1.881", "O 1.204 -2.816 0.959", "O -2.557 -0.537 1.838", "O -1.250 -2.233 3.642", "H 0.378 0.191 -5.314", "H 0.482 2.094 -3.812", "H -1.627 1.275 -4.579", "H -0.362 -1.191 -3.035", "H -1.725 1.759 -1.773", "H -1.952 3.908 -0.374", "H 0.046 3.286 0.755", "H -2.104 2.429 1.466", "H 1.958 0.596 -0.008", "H 2.749 0.526 -3.319", "H 2.506 -1.691 -2.459", "H 4.054 -0.166 -1.428", "H -1.571 -1.226 0.276", "H -0.103 -1.968 0.040", "H -1.251 -1.973 -1.169", "H 0.265 2.276 3.358", "H 0.897 -3.658 1.326", "H 1.165 -2.170 1.717", "H -1.756 0.024 1.702", "H -2.254 -1.183 2.515", "H -0.411 -1.745 3.410", "H -1.410 -2.031 4.575"], "intermediate 1": ["Si -3.100 -0.078 -1.329", "N -1.591 0.663 -1.707", "Si -0.168 0.650 -0.708", "N 0.978 -0.642 -0.792", "Si 2.362 -1.041 -1.722", "N 0.241 2.070 0.252", "Si -0.922 2.923 1.224", "N 0.812 1.583 -2.301", "O -0.090 -2.195 1.439", "P -1.083 -1.092 1.796", "O -1.122 -0.042 0.628", "O -0.517 -0.300 3.075", "O -2.467 -1.539 2.150", "O 2.534 -1.799 1.977", "O -0.842 -3.769 -0.664", "O 1.812 0.861 2.399", "H -3.828 0.536 -0.191", "H -3.004 -1.539 -1.069", "H -3.957 0.091 -2.538", "H -1.538 1.054 -2.645", "H 0.764 -1.363 -0.095", "H 2.830 -2.387 -1.312", "H 3.484 -0.076 -1.543", "H 2.082 -1.065 -3.186", "H 0.915 2.713 -0.163", "H -0.485 4.343 1.279", "H -2.291 2.880 0.651", "H -1.003 2.422 2.615", "H 1.787 1.842 -2.116", "H 0.813 1.038 -3.170", "H 0.333 2.461 -2.521", "H 0.360 0.152 2.912", "H 1.575 -2.016 1.833", "H 2.746 -2.160 2.851", "H -0.570 -3.212 0.108", "H -1.488 -3.218 -1.131", "H 1.429 1.253 1.579", "H 2.209 -0.002 2.138"], "saddle 2": ["Si -3.235 -0.365 -1.241", "N -1.694 0.324 -1.616", "Si -0.358 0.404 -0.537", "N 0.928 -0.712 -0.702", "Si 2.289 -0.888 -1.733", "N 0.115 1.963 0.071", "Si -0.969 3.040 0.903", "N 0.693 1.492 -2.745", "O 0.035 -2.132 1.797", "P -1.033 -1.095 2.099", "O -1.203 -0.171 0.819", "O -0.502 -0.107 3.241", "O -2.372 -1.598 2.527", "O 2.654 -1.515 2.122", "O -0.499 -3.853 -0.269", "O 1.728 1.084 2.389", "H -3.967 0.370 -0.178", "H -3.156 -1.788 -0.825", "H -4.045 -0.296 -2.486", "H -1.577 0.640 -2.574", "H 0.891 -1.405 0.050", "H 3.038 -2.080 -1.257", "H 3.215 0.275 -1.700", "H 1.932 -1.118 -3.157", "H 0.816 2.450 -0.485", "H -0.462 4.423 0.720", "H -2.354 2.959 0.373", "H -1.031 2.747 2.355", "H 1.626 1.910 -2.720", "H 0.647 0.949 -3.611", "H 0.042 2.272 -2.863", "H 0.349 0.368 2.999", "H 1.708 -1.810 2.061", "H 2.963 -1.825 2.986", "H -0.431 -3.272 -1.041", "H -0.321 -3.252 0.496", "H 1.345 1.379 1.532", "H 2.196 0.236 2.201"], "the products' complex": ["Si -2.438 -1.562 1.998", "N -1.218 -1.149 0.851", "Si -0.832 0.425 0.304", "N 0.660 0.947 0.967", "Si 1.474 0.262 2.323", "N -2.057 1.495 0.853", "Si -1.826 2.799 1.963", "N 3.480 -0.071 -1.037", "O -0.781 0.496 -1.339", "P 0.201 -0.106 -2.493", "O -0.725 -0.783 -3.489", "O 0.952 1.092 -3.056", "O 1.137 -1.098 -1.783", "O 0.002 -3.406 -0.959", "O 2.233 2.492 -1.189", "O -2.321 -2.655 -2.428", "H -3.821 -1.310 1.506", "H -2.314 -3.013 2.290", "H -2.287 -0.804 3.266", "H -0.752 -1.938 0.393", "H 1.181 1.646 0.428", "H 2.209 -0.993 1.999", "H 0.515 -0.053 3.409", "H 2.471 1.245 2.820", "H -2.994 1.396 0.463", "H -0.928 3.861 1.437", "H -3.157 3.403 2.224", "H -1.252 2.340 3.253", "H 2.560 -0.551 -1.318", "H 3.831 -0.440 -0.149", "H 3.278 0.946 -0.956", "H 4.190 -0.219 -1.761", "H -0.860 -3.317 -1.420", "H 0.485 -2.592 -1.258", "H 1.730 2.049 -1.935", "H 2.612 3.300 -1.566", "H -2.883 -2.198 -1.784", "H -1.757 -1.933 -2.830"]}, "run_times": ["search by a learned potential (OrbMol-v2) plus a model of solvation (38 atoms): 957 s on 32 vCPUs (Intel Xeon).", "convergence of saddles, with the descents to their ends, by B3LYP-D4 in C-PCM water, in PySCF, 4 runs (38 atoms): 1,676 to 3,057 s each on 16 vCPUs (AMD EPYC, Intel Xeon).", "relaxation of the lowest candidates by B3LYP-D4 in C-PCM water, in PySCF, 5 runs (26 to 38 atoms): 603 to 1,236 s each on 16 vCPUs (AMD EPYC).", "vibrations by B3LYP-D4 in C-PCM water, in PySCF, 12 runs (26 to 38 atoms): 641 to 1,594 s each on 32 vCPUs (AMD EPYC, Intel Xeon).", "def2-TZVPD single points in PySCF, in four functionals in SMD water, and in ωB97M-V also in C-PCM and a vacuum, 5 runs (38 atoms): 1,303 to 1,875 s each on 8 vCPUs (AMD EPYC).", "search by a learned potential (OrbMol-v2) plus a model of solvation, 6 runs (16 to 26 atoms): 199 to 503 s each on 16 vCPUs (AMD EPYC, Intel Xeon).", "relaxation of the lowest candidates by B3LYP-D4 in C-PCM water, in PySCF (22 atoms): 413 s on 8 vCPUs (AMD EPYC).", "vibrations by B3LYP-D4 in C-PCM water, in PySCF, 2 runs (16 to 22 atoms): 207 to 444 s each on 16 vCPUs (AMD EPYC).", "relaxation of the lowest candidates by B3LYP-D4 in C-PCM water, in PySCF, 3 runs (4 to 16 atoms): 19 to 199 s each on 4 vCPUs (AMD EPYC, Intel Xeon).", "search by a learned potential (OrbMol-v2) plus a model of solvation, 2 runs (4 to 8 atoms): 14 to 161 s each on 4 vCPUs (AMD EPYC).", "vibrations by B3LYP-D4 in C-PCM water, in PySCF, 2 runs (4 to 8 atoms): 12 to 79 s each on 4 vCPUs (AMD EPYC).", "def2-TZVPD single points in PySCF, in four functionals in SMD water, and in ωB97M-V also in C-PCM and a vacuum, 6 runs (4 to 26 atoms): 14 to 1,181 s each on 4 vCPUs (AMD EPYC)."]}